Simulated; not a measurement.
{"formula": "K2ThBr6", "space_group": "P2_1/c", "property": "spin–orbit splittings at the band edges", "method": {"name": "r²SCAN with spin–orbit coupling", "program": "dft", "known_error": "In our tests on 11 semiconductors with no atom heavier than tellurium, r²SCAN's split-off energies were typically 5% under the measured ones (in Carrier and Wei, arXiv:cond-mat/0403409), while its gaps are usually too narrow, and its spin splittings have had only one test against measurement (Sakano et al., arXiv:1205.3005)."}, "notes": ["The bands, and so the gap, were made self-consistent with spin–orbit coupling, with no atom moved.", "The crystal has an inversion, which with time reversal keeps every level twofold, so no band's spins are split.", "Coordinates of k are in the reciprocal axes of the conventional cell.", "The remaining notes are on the crystal's structure and ground state.", "The gap of a halide in r²SCAN+rVV10 is typically 25 to 35% too narrow, by our tests.", "With spin–orbit coupling a gap in r²SCAN+rVV10 is usually too narrow, so it needn't be nearer the real one than the gap without."], "caution": "The crystal's structure or ground state is in some doubt; see the notes after the results.", "structure": {"cell": {"a": 7.381, "b": 8.23, "c": 12.637, "beta": 123.52}, "sites": [["K", "4e", 0.283, 0.0926, 0.7487], ["Th", "2a", 0, 0, 0], ["Br", "4e", 0.1511, 0.0272, 0.2596], ["Br", "4e", 0.2273, 0.7013, 0.051], ["Br", "4e", 0.3709, 0.1796, 0.0525]], "relaxed_in": "r²SCAN+rVV10", "starting_structure": "a calculated one from the Alexandria database"}, "values": {"r²SCAN_gap_without_the_coupling_eV": 4.54, "r²SCAN_gap_with_the_coupling_eV": 4.43, "valence_top_at": "near k = (0.33, 0.25, 0.08)", "conduction_bottom_at": "near k = (0.33, 0, 0)", "valence_spin_splitting_meV": 0, "valence_spin_splitting_coefficient_α_eV_Å": 0, "conduction_spin_splitting_meV": 0, "conduction_spin_splitting_coefficient_α_eV_Å": 0}, "ground_state": {"method": "r²SCAN+rVV10", "program": "dft", "energy_above_hull_meV_per_atom": 0, "magnetic_order": "none"}, "notes_on_the_results": {"notes": ["Without the coupling, neither edge is a threefold level that lies clear of the other bands, so no split-off energy is given.", "The remaining notes are on the crystal's structure and ground state.", "The crystal's relaxation moved far from the starting structure."]}, "run_times": {"this_property": ["r²SCAN single point (18 atoms, 18 k-points): 14 s on 4 vCPUs (Intel Xeon).", "r²SCAN single point (18 atoms, 72 k-points): 16 s on 16 vCPUs (Intel Xeon).", "r²SCAN single point with band energies, 2 runs (18 atoms, 18 k-points): 15 s (bands at 40 k-points) and 16 s (bands at 70 k-points) on 16 vCPUs (Intel Xeon).", "r²SCAN+SOC single point with band energies (18 atoms, 18 k-points, with a search for the band edges over many further k-points): 34 s on 16 vCPUs (Intel Xeon).", "Together these used 23 vCPU-minutes."]}}